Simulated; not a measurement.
{"material": "TiPt₈ on Ge(111)", "family": "metallic compounds on silicon and germanium", "design": {"semiconductor": "Ge", "face": "(111)", "contact": "TiPt8"}, "name": "TiPt₈ on Ge(111)", "semiconductor": "Ge", "semiconductor_face": "(111)", "contact": "TiPt8", "contact_structure": "relaxed from COD 1522696", "contact_space_group": "I4/mmm", "spin": "none, so any magnetic order is left out", "terminating_element": null, "segregated_element": null, "method": "Periodic cells of alternating semiconductor and contact, each with two interfaces and its own orientation of the contact, which takes the strain. The learned potential PET-MAD chose each cell's endings and arrangement. Our DFT code then relaxed all but the semiconductor's middle in r²SCAN (PAW, 480 eV). A barrier joins r²SCAN's Fermi level to the bulk's HSE06 band edges through the electrostatic potential in that middle, with spin–orbit coupling in the valence edge. It and the interface energy are means of the cell's two interfaces. The interface energy is against the bulk semiconductor and the strained contact, whose strain energy is the learned potential's, at the chemical potentials given, which are in the middle of any range that is left free, and against the pure element for any added atoms. That with no reservoir has each cell at the potentials that favour it least, of those that the two crystals allow. A relaxation has settled once its forces are under 0.12 eV/Å and the next step promises under 0.03 eV, or once they are under 0.35 eV/Å and two steps have gained under 0.03 eV.", "check_against_measurements": {"summary": "This method failed its comparison with measurements on such contacts. Against published barriers of 12 compound contacts on Si and Ge, half of them sputtered nitrides and most with one reading, it was 0.30 eV off (root mean square). The difference between two contacts was 0.36 eV off, which is worse than the 0.26 eV of predicting none, and had the right sign in only 7 of 18 pairs that differ by 0.2 eV or more. Three of the nitrides, including the worst miss, had an amorphous layer at the interface, which the calculation lacks, but it fails without them too. SiGe and interface energies are unchecked. So these values are this method's, and aren't known to be a real contact's.", "properties": {}}, "known_limit": "In the comparison with measurements, six of the seven contacts on Ge whose electron barriers were calculated under 0.35 eV measure 0.49 to 0.60 eV. So a low calculated electron barrier on Ge, or a high one for holes, is probably not a real contact's.", "notes": ["every interface is clean and at 0 K; the search lets the outer 3 to 4 Å of each crystal mix, which for a reactive metal can take up most or all of the contact, as that may be only 11 Å thick", "the search is short and can miss the lowest arrangement, and the barriers have no image lowering or band bending", "the k-mesh is shifted to leave out the zone's centre, so states at a band's very edge aren't sampled; a negative barrier means that the Fermi level lies in the band, and its size is rough", "VASP supplied the band edges' small steps from the k-mesh to the true extrema, and the spin–orbit shift"], "caution": "Some of these results are doubtful; see the notes after them.", "electron_barrier_eV": 0.68, "hole_barrier_eV": -0.03, "hse06_band_gap_eV": 0.65, "interface_energy_J_per_m2": -0.25, "interface_energy_with_no_reservoir_J_per_m2": 0.02, "values_are": "means over the cells", "cells_without_a_result": 0, "barrier_standard_error_eV": 0.1, "barrier_standard_error_is": "from the difference between a cell's two interfaces", "chemical_potentials_against_the_elements_eV": {"Ge": 0.0, "Ti": -2.2, "Pt": -0.28}, "cells": [{"contact_face": "(101)", "contact_strains_percent": [0.5, -3.9], "area_angstrom2": 111.6, "formula": "Ge123Pt87Ti9", "electron_barrier_eV": 0.71, "hole_barrier_eV": -0.06, "interface_energy_J_per_m2": -0.25, "rough_electron_barriers_at_the_semiconductors_upper_and_lower_faces_from_the_field_in_its_middle_eV": [0.79, 0.64], "depth_of_the_deepest_atom_whose_bonding_differs_from_the_bulks_angstrom": 4.1, "k_mesh": [4, 2, 1], "largest_force_eV_per_angstrom": 0.091, "relaxation_settled": true, "thickest_mixed_layer_angstrom": 5.0, "contact_atoms": 96, "contact_atoms_over_3.6_angstrom_from_the_semiconductors": 26, "structure_from_the_learned_potential": {"lattice_angstrom": [[-8.027, 0.0, 0.0], [4.013, -13.902, 0.0], [-2.926, 1.895, 37.608]], "species": ["Ge", "Ge", "Ti", "Ti", "Ti", "Pt", "Pt", "Pt", "Pt", "Ge", "Ge", "Pt", "Pt", "Pt", "Pt", "Pt", "Pt", "Ge", "Pt", "Pt", "Ge", "Ge", "Ge", "Ge", "Ge", "Ge", "Pt", "Pt", "Ge", "Pt", "Pt", "Ge", "Pt", "Pt", "Pt", "Pt", "Ge", "Ge", "Ge", "Ge", "Ge", "Ge", "Ge", "Ge", "Ge", "Ge", "Ge", "Ge", "Ge", "Ge", "Ge", "Ge", "Ge", "Ge", "Ge", "Ge", "Ge", "Ge", "Ge", "Ge", "Ge", "Ge", "Ge", "Ge", "Ge", "Ge", "Ge", "Ge", "Ge", "Ge", "Ge", "Ge", "Ge", "Ge", "Ge", "Ge", "Ge", "Ge", "Ge", "Ge", "Ge", "Ge", "Ge", "Ge", "Ge", "Ge", "Ge", "Ge", "Ge", "Ge", "Ge", "Ge", "Ge", "Ge", "Ge", "Ge", "Ge", "Ge", "Ge", "Ge", "Ge", "Ge", "Ge", "Ge", "Ge", "Ge", "Ge", "Ge", "Ge", "Ge", "Ge", "Ge", "Ge", "Ge", "Ge", "Ge", "Ge", "Ge", "Ge", "Ge", "Ge", "Ge", "Ge", "Ge", "Ge", "Ge", "Ge", "Ge", "Ge", "Ge", "Ge", "Ge", "Pt", "Pt", "Ge", "Pt", "Ge", "Pt", "Ge", "Pt", "Pt", "Pt", "Pt", "Ge", "Ge", "Ge", "Pt", "Ge", "Pt", "Ge", "Pt", "Pt", "Ge", "Pt", "Ge", "Ge", "Pt", "Pt", "Pt", "Pt", "Pt", "Pt", "Ge", "Ge", "Ge", "Pt", "Pt", "Pt", "Pt", "Pt", "Pt", "Ti", "Ti", "Ti", "Pt", "Pt", "Pt", "Pt", "Pt", "Pt", "Pt", "Pt", "Pt", "Pt", "Pt", "Pt", "Pt", "Pt", "Pt", "Pt", "Pt", "Pt", "Ti", "Ti", "Ti", "Pt", "Pt", "Pt", "Pt", "Pt", "Pt", "Pt", "Pt", "Pt", "Pt", "Pt", "Pt", "Pt", "Pt", "Pt", "Pt", "Pt", "Pt", "Pt", "Pt", "Pt", "Pt", "Pt", "Pt"], "cartesian_positions_angstrom": [[2.342, -8.515, -15.104], [-1.831, -3.584, -15.082], [-2.867, -8.368, -15.021], [-7.0, -3.569, -14.836], [1.075, -12.877, -14.83], [-4.352, -12.84, -14.739], [-1.578, -12.989, -14.585], [-4.408, -3.686, -14.519], [-0.255, -8.324, -14.794], [0.887, -6.397, -13.836], [-5.408, -1.442, -13.568], [-4.537, -6.876, -13.57], [-2.954, -10.656, -13.585], [-2.656, -1.764, -13.497], [2.371, -10.641, -13.492], [-0.292, -10.791, -13.487], [-1.73, -6.427, -13.204], [-0.874, -0.234, -12.777], [0.345, -2.356, -12.525], [-6.12, -4.646, -12.473], [-3.425, -4.74, -12.396], [-2.734, -8.501, -12.32], [-1.076, -12.609, -12.115], [0.756, -9.29, -11.924], [-0.578, -4.652, -11.665], [-4.155, -11.037, -11.43], [-4.254, -0.893, -11.31], [0.408, -6.96, -11.305], [-5.137, -7.223, -11.15], [-2.238, -2.968, -11.067], [-3.189, -13.267, -11.101], [-5.767, -2.741, -10.853], [1.491, -11.306, -10.881], [-1.807, -0.066, -10.521], [-4.517, -5.037, -10.186], [-3.601, -8.966, -10.132], [-4.004, -0.175, -8.866], [0.044, -7.002, -8.842], [-2.124, -10.408, -8.658], [-0.014, -0.019, -8.732], [-2.054, -3.483, -8.694], [1.719, -10.583, -8.593], [-3.876, -6.912, -8.561], [-6.027, -3.45, -8.469], [-1.968, -12.773, -7.932], [-6.033, -5.86, -7.828], [1.943, -12.87, -7.791], [-1.854, -5.783, -7.802], [-0.148, -9.234, -7.792], [-0.068, -2.306, -7.806], [-3.999, -2.343, -7.723], [-4.26, -9.457, -7.731], [0.0, -2.317, -5.325], [2.007, -12.744, -5.325], [0.0, -9.268, -5.325], [-4.013, -2.317, -5.325], [-2.007, -12.744, -5.325], [-4.013, -9.268, -5.325], [-6.02, -5.793, -5.325], [-2.007, -5.793, -5.325], [-6.02, -1.158, -4.506], [-4.013, -11.585, -4.506], [2.007, -8.11, -4.506], [-2.007, -1.158, -4.506], [0.0, -11.585, -4.506], [-2.007, -8.11, -4.506], [-4.013, -4.634, -4.506], [0.0, -4.634, -4.506], [-6.02, -1.158, -2.048], [-4.013, -11.585, -2.048], [2.007, -8.11, -2.048], [-2.007, -1.158, -2.048], [0.0, -11.585, -2.048], [-2.007, -8.11, -2.048], [-4.013, -4.634, -2.048], [0.0, -4.634, -2.048], [-4.013, 0.0, -1.229], [-2.007, -10.427, -1.229], [-4.013, -6.951, -1.229], [0.0, 0.0, -1.229], [2.007, -10.427, -1.229], [0.0, -6.951, -1.229], [-2.007, -3.476, -1.229], [-6.02, -3.476, -1.229], [-4.013, 0.0, 1.229], [-2.007, -10.427, 1.229], [-4.013, -6.951, 1.229], [0.0, 0.0, 1.229], [2.007, -10.427, 1.229], [0.0, -6.951, 1.229], [-2.007, -3.476, 1.229], [-6.02, -3.476, 1.229], [2.007, -12.744, 2.048], [0.0, -9.268, 2.048], [-2.007, -5.793, 2.048], [-2.007, -12.744, 2.048], [-4.013, -9.268, 2.048], [-6.02, -5.793, 2.048], [0.0, -2.317, 2.048], [-4.013, -2.317, 2.048], [2.007, -12.744, 4.506], [0.0, -9.268, 4.506], [-2.007, -5.793, 4.506], [-2.007, -12.744, 4.506], [-4.013, -9.268, 4.506], [-6.02, -5.793, 4.506], [0.0, -2.317, 4.506], [-4.013, -2.317, 4.506], [-4.013, -11.585, 5.325], [2.007, -8.11, 5.325], [0.0, -4.634, 5.325], [0.0, -11.585, 5.325], [-2.007, -8.11, 5.325], [-4.013, -4.634, 5.325], [-6.02, -1.158, 5.325], [-2.007, -1.158, 5.325], [-6.042, -1.198, 7.764], [-0.007, -4.72, 7.761], [1.936, -8.105, 7.787], [-1.971, -1.138, 7.789], [-3.915, -11.552, 7.748], [-2.05, -8.087, 7.811], [-3.985, -4.579, 7.825], [0.004, -11.62, 7.894], [2.088, -10.443, 8.55], [-3.987, -13.834, 8.583], [-6.086, -3.542, 8.635], [-1.902, -3.45, 8.658], [-4.144, -6.876, 8.678], [-4.025, -0.102, 8.689], [-1.995, -10.374, 8.772], [-0.057, -6.981, 8.768], [-0.035, -11.534, 10.83], [2.696, -10.635, 10.861], [-2.779, -7.513, 10.909], [-3.964, -13.405, 10.966], [-6.322, -1.324, 11.045], [-6.458, -3.77, 11.054], [-0.923, -3.324, 11.03], [-3.905, -0.84, 11.083], [-4.964, -6.355, 11.137], [-2.574, -9.964, 11.213], [-0.264, -6.994, 11.234], [1.79, -8.4, 11.409], [1.767, -12.911, 11.571], [-4.069, -3.375, 11.527], [-2.473, -5.188, 11.7], [-1.995, -12.282, 11.973], [-1.491, -1.342, 12.408], [-0.773, -9.098, 12.641], [1.272, -10.28, 13.227], [-0.302, -4.747, 13.148], [-4.032, -10.159, 13.224], [-6.842, -0.509, 13.366], [-5.981, -5.536, 13.259], [-4.37, -1.249, 13.492], [3.017, -12.46, 13.683], [-5.348, -7.914, 13.805], [-5.929, -3.133, 13.931], [-2.91, -3.311, 13.813], [-0.624, -7.238, 14.198], [-1.997, -11.99, 14.389], [-0.348, -2.531, 14.258], [0.56, -12.178, 14.606], [-3.064, -7.306, 14.565], [-0.498, -9.814, 15.362], [-4.327, -5.225, 15.242], [-3.292, -0.58, 15.527], [-3.278, -9.782, 15.516], [-0.526, -0.481, 15.602], [0.908, -5.232, 15.606], [-1.72, -5.037, 15.645], [2.128, -9.785, 15.721], [-5.927, -0.489, 15.821], [-5.818, -2.967, 16.707], [-1.839, -7.574, 16.737], [2.121, -12.2, 16.691], [-3.162, -3.079, 16.646], [0.828, -7.735, 16.672], [-3.242, -12.308, 16.821], [-0.591, -12.319, 16.84], [-0.469, -3.049, 16.718], [-4.577, -7.68, 16.692], [-7.232, -0.883, 18.019], [-3.181, -5.476, 17.892], [0.812, -10.127, 17.966], [-4.568, -0.902, 18.017], [-0.532, -5.475, 17.967], [-4.571, -10.126, 18.001], [-5.856, -5.613, 17.974], [-1.878, -10.193, 17.989], [-1.889, -0.973, 18.002], [-1.894, -12.71, 19.22], [-1.894, -3.423, 19.174], [2.143, -8.072, 19.177], [0.761, -12.716, 19.223], [0.763, -3.429, 19.235], [-3.241, -8.046, 19.15], [3.5, -12.738, 19.252], [-4.495, -3.443, 19.192], [-0.484, -8.068, 19.165], [-5.929, -1.277, 20.406], [-1.873, -5.883, 20.352], [2.142, -10.609, 20.404], [-3.199, -1.347, 20.455], [0.823, -5.976, 20.409], [-3.198, -10.706, 20.46], [-0.567, -10.639, 20.417], [-0.577, -1.351, 20.489], [-4.551, -5.957, 20.379], [-3.169, -13.102, 21.758], [-3.316, -3.714, 21.821], [0.84, -8.472, 21.582], [-0.523, -13.051, 21.662], [-0.623, -3.769, 21.658], [-4.541, -8.5, 21.568], [-5.968, -3.918, 21.753], [-1.89, -8.588, 21.601], [2.14, -13.184, 21.783]]}, "structure_relaxed_in_r2scan": {"lattice_angstrom": [[-8.027, 0.0, 0.0], [4.013, -13.902, 0.0], [-3.009, 1.829, 37.593]], "species": ["Ge", "Ge", "Ti", "Ti", "Ti", "Pt", "Pt", "Pt", "Pt", "Ge", "Ge", "Pt", "Pt", "Pt", "Pt", "Pt", "Pt", "Ge", "Pt", "Pt", "Ge", "Ge", "Ge", "Ge", "Ge", "Ge", "Pt", "Pt", "Ge", "Pt", "Pt", "Ge", "Pt", "Pt", "Pt", "Pt", "Ge", "Ge", "Ge", "Ge", "Ge", "Ge", "Ge", "Ge", "Ge", "Ge", "Ge", "Ge", "Ge", "Ge", "Ge", "Ge", "Ge", "Ge", "Ge", "Ge", "Ge", "Ge", "Ge", "Ge", "Ge", "Ge", "Ge", "Ge", "Ge", "Ge", "Ge", "Ge", "Ge", "Ge", "Ge", "Ge", "Ge", "Ge", "Ge", "Ge", "Ge", "Ge", "Ge", "Ge", "Ge", "Ge", "Ge", "Ge", "Ge", "Ge", "Ge", "Ge", "Ge", "Ge", "Ge", "Ge", "Ge", "Ge", "Ge", "Ge", "Ge", "Ge", "Ge", "Ge", "Ge", "Ge", "Ge", "Ge", "Ge", "Ge", "Ge", "Ge", "Ge", "Ge", "Ge", "Ge", "Ge", "Ge", "Ge", "Ge", "Ge", "Ge", "Ge", "Ge", "Ge", "Ge", "Ge", "Ge", "Ge", "Ge", "Ge", "Ge", "Ge", "Ge", "Ge", "Ge", "Pt", "Pt", "Ge", "Pt", "Ge", "Pt", "Ge", "Pt", "Pt", "Pt", "Pt", "Ge", "Ge", "Ge", "Pt", "Ge", "Pt", "Ge", "Pt", "Pt", "Ge", "Pt", "Ge", "Ge", "Pt", "Pt", "Pt", "Pt", "Pt", "Pt", "Ge", "Ge", "Ge", "Pt", "Pt", "Pt", "Pt", "Pt", "Pt", "Ti", "Ti", "Ti", "Pt", "Pt", "Pt", "Pt", "Pt", "Pt", "Pt", "Pt", "Pt", "Pt", "Pt", "Pt", "Pt", "Pt", "Pt", "Pt", "Pt", "Pt", "Ti", "Ti", "Ti", "Pt", "Pt", "Pt", "Pt", "Pt", "Pt", "Pt", "Pt", "Pt", "Pt", "Pt", "Pt", "Pt", "Pt", "Pt", "Pt", "Pt", "Pt", "Pt", "Pt", "Pt", "Pt", "Pt", "Pt"], "cartesian_positions_angstrom": [[2.446, -8.501, -15.095], [-1.671, -3.496, -15.041], [-2.774, -8.36, -15.016], [-6.873, -3.537, -14.79], [1.208, -12.839, -14.824], [-4.211, -12.869, -14.71], [-1.445, -12.961, -14.531], [-4.234, -3.661, -14.536], [-0.153, -8.292, -14.853], [0.96, -6.382, -13.851], [-5.335, -1.456, -13.541], [-4.444, -6.928, -13.519], [-2.877, -10.712, -13.596], [-2.578, -1.628, -13.484], [2.466, -10.696, -13.5], [-0.214, -10.684, -13.501], [-1.6, -6.502, -13.221], [-0.611, -0.323, -12.759], [0.488, -2.512, -12.427], [-5.893, -4.762, -12.471], [-3.213, -4.758, -12.544], [-2.653, -8.56, -12.317], [-0.96, -12.512, -12.068], [0.827, -9.263, -11.854], [-0.51, -4.686, -11.544], [-4.145, -11.052, -11.397], [-4.287, -0.863, -11.29], [0.509, -6.916, -11.244], [-5.057, -7.134, -11.097], [-2.157, -2.924, -11.11], [-3.098, -13.231, -11.026], [-5.599, -2.882, -10.811], [1.454, -11.347, -10.925], [-1.784, -0.087, -10.641], [-4.093, -4.996, -10.272], [-3.577, -8.955, -10.141], [-4.026, -0.141, -8.852], [0.037, -7.003, -8.818], [-2.155, -10.386, -8.623], [-0.106, -0.008, -8.756], [-2.116, -3.498, -8.711], [1.664, -10.616, -8.639], [-3.954, -6.933, -8.499], [-6.1, -3.459, -8.464], [-2.03, -12.769, -7.961], [-6.076, -5.837, -7.792], [1.907, -12.862, -7.762], [-1.886, -5.794, -7.82], [-0.153, -9.238, -7.789], [-0.119, -2.29, -7.806], [-4.059, -2.33, -7.734], [-4.326, -9.458, -7.743], [0.0, -2.317, -5.325], [2.007, -12.744, -5.325], [0.0, -9.268, -5.325], [-4.013, -2.317, -5.325], [-2.007, -12.744, -5.325], [-4.013, -9.268, -5.325], [-6.02, -5.793, -5.325], [-2.007, -5.793, -5.325], [-6.02, -1.158, -4.506], [-4.013, -11.585, -4.506], [2.007, -8.11, -4.506], [-2.007, -1.158, -4.506], [0.0, -11.585, -4.506], [-2.007, -8.11, -4.506], [-4.013, -4.634, -4.506], [0.0, -4.634, -4.506], [-6.02, -1.158, -2.048], [-4.013, -11.585, -2.048], [2.007, -8.11, -2.048], [-2.007, -1.158, -2.048], [0.0, -11.585, -2.048], [-2.007, -8.11, -2.048], [-4.013, -4.634, -2.048], [0.0, -4.634, -2.048], [-4.013, 0.0, -1.229], [-2.007, -10.427, -1.229], [-4.013, -6.951, -1.229], [0.0, 0.0, -1.229], [2.007, -10.427, -1.229], [0.0, -6.951, -1.229], [-2.007, -3.476, -1.229], [-6.02, -3.476, -1.229], [-4.013, 0.0, 1.229], [-2.007, -10.427, 1.229], [-4.013, -6.951, 1.229], [0.0, 0.0, 1.229], [2.007, -10.427, 1.229], [0.0, -6.951, 1.229], [-2.007, -3.476, 1.229], [-6.02, -3.476, 1.229], [2.007, -12.744, 2.048], [0.0, -9.268, 2.048], [-2.007, -5.793, 2.048], [-2.007, -12.744, 2.048], [-4.013, -9.268, 2.048], [-6.02, -5.793, 2.048], [0.0, -2.317, 2.048], [-4.013, -2.317, 2.048], [2.007, -12.744, 4.506], [0.0, -9.268, 4.506], [-2.007, -5.793, 4.506], [-2.007, -12.744, 4.506], [-4.013, -9.268, 4.506], [-6.02, -5.793, 4.506], [0.0, -2.317, 4.506], [-4.013, -2.317, 4.506], [-4.013, -11.585, 5.325], [2.007, -8.11, 5.325], [0.0, -4.634, 5.325], [0.0, -11.585, 5.325], [-2.007, -8.11, 5.325], [-4.013, -4.634, 5.325], [-6.02, -1.158, 5.325], [-2.007, -1.158, 5.325], [-6.077, -1.206, 7.774], [-0.044, -4.737, 7.776], [1.921, -8.163, 7.773], [-2.016, -1.232, 7.858], [-3.932, -11.596, 7.752], [-2.054, -8.113, 7.811], [-4.106, -4.63, 7.736], [-0.027, -11.609, 7.874], [2.075, -10.476, 8.535], [-4.028, -13.874, 8.624], [-6.124, -3.544, 8.652], [-2.063, -3.645, 8.612], [-4.169, -6.911, 8.589], [-4.066, -0.086, 8.653], [-2.029, -10.381, 8.782], [-0.052, -7.012, 8.734], [-0.18, -11.295, 10.998], [2.6, -10.458, 10.872], [-2.686, -7.405, 10.907], [-4.065, -13.581, 11.05], [-6.247, -1.302, 11.009], [-6.288, -3.744, 11.127], [-0.689, -2.938, 11.38], [-3.894, -0.638, 11.073], [-4.78, -6.187, 10.947], [-2.716, -9.925, 11.19], [-0.241, -6.904, 11.183], [1.935, -8.164, 11.491], [1.742, -12.705, 11.559], [-3.882, -3.17, 11.376], [-2.178, -4.765, 10.837], [-2.179, -12.248, 11.974], [-1.714, -1.195, 12.822], [-0.688, -9.098, 12.328], [1.379, -10.115, 13.31], [-0.433, -4.797, 13.109], [-4.0, -10.273, 13.304], [-6.673, -0.513, 13.351], [-5.998, -5.436, 13.101], [-4.243, -1.277, 13.556], [2.883, -12.45, 13.792], [-5.491, -7.676, 13.963], [-5.887, -3.121, 13.971], [-3.012, -3.504, 13.688], [-0.639, -7.368, 14.096], [-2.006, -11.975, 14.411], [-0.288, -2.596, 14.284], [0.51, -12.082, 14.607], [-3.057, -7.443, 14.492], [-0.44, -9.856, 15.474], [-4.318, -5.348, 15.209], [-3.209, -0.51, 15.581], [-3.214, -9.803, 15.546], [-0.44, -0.505, 15.577], [0.904, -5.307, 15.516], [-1.704, -5.138, 15.561], [2.206, -9.84, 15.759], [-5.874, -0.542, 15.826], [-5.797, -3.044, 16.711], [-1.81, -7.581, 16.7], [2.184, -12.248, 16.743], [-3.148, -3.113, 16.445], [0.863, -7.766, 16.67], [-3.192, -12.336, 16.874], [-0.555, -12.384, 16.893], [-0.46, -3.117, 16.701], [-4.537, -7.732, 16.722], [-7.188, -0.946, 18.011], [-3.164, -5.445, 17.834], [0.874, -10.158, 17.986], [-4.509, -0.996, 18.004], [-0.516, -5.512, 17.93], [-4.516, -10.166, 18.046], [-5.845, -5.646, 17.941], [-1.83, -10.207, 17.99], [-1.849, -1.058, 17.996], [-1.846, -12.765, 19.242], [-1.848, -3.451, 19.209], [2.178, -8.088, 19.154], [0.83, -12.774, 19.23], [0.798, -3.469, 19.216], [-3.198, -8.046, 19.132], [3.553, -12.791, 19.275], [-4.448, -3.466, 19.194], [-0.459, -8.085, 19.147], [-5.872, -1.315, 20.394], [-1.865, -5.88, 20.297], [2.189, -10.682, 20.427], [-3.143, -1.349, 20.467], [0.823, -5.997, 20.41], [-3.147, -10.745, 20.466], [-0.519, -10.691, 20.396], [-0.524, -1.37, 20.491], [-4.543, -5.984, 20.341], [-3.124, -13.133, 21.782], [-3.277, -3.718, 21.783], [0.871, -8.525, 21.548], [-0.487, -13.082, 21.665], [-0.581, -3.786, 21.666], [-4.522, -8.535, 21.523], [-5.921, -3.999, 21.763], [-1.846, -8.644, 21.578], [2.19, -13.219, 21.833]]}}, {"contact_face": "(101)", "contact_strains_percent": [0.5, -3.9], "area_angstrom2": 111.6, "formula": "Ge120Pt88Ti9", "electron_barrier_eV": 0.7, "hole_barrier_eV": -0.05, "interface_energy_J_per_m2": -0.24, "rough_electron_barriers_at_the_semiconductors_upper_and_lower_faces_from_the_field_in_its_middle_eV": [0.63, 0.77], "depth_of_the_deepest_atom_whose_bonding_differs_from_the_bulks_angstrom": 4.1, "k_mesh": [4, 2, 1], "largest_force_eV_per_angstrom": 0.108, "relaxation_settled": true, "thickest_mixed_layer_angstrom": 4.4, "contact_atoms": 97, "contact_atoms_over_3.6_angstrom_from_the_semiconductors": 29, "structure_from_the_learned_potential": {"lattice_angstrom": [[-8.027, 0.0, 0.0], [4.013, -13.902, 0.0], [-2.059, 5.276, 37.245]], "species": ["Ti", "Ti", "Ti", "Pt", "Pt", "Pt", "Pt", "Pt", "Pt", "Ge", "Ge", "Ge", "Ge", "Pt", "Pt", "Pt", "Pt", "Ge", "Pt", "Ge", "Pt", "Pt", "Pt", "Pt", "Pt", "Pt", "Ge", "Ge", "Ge", "Ge", "Ge", "Ge", "Pt", "Pt", "Pt", "Pt", "Pt", "Pt", "Ge", "Ge", "Pt", "Pt", "Ge", "Ge", "Ge", "Ge", "Ge", "Ge", "Ge", "Ge", "Ge", "Ge", "Ge", "Ge", "Ge", "Ge", "Ge", "Ge", "Ge", "Ge", "Ge", "Ge", "Ge", "Ge", "Ge", "Ge", "Ge", "Ge", "Ge", "Ge", "Ge", "Ge", "Ge", "Ge", "Ge", "Ge", "Ge", "Ge", "Ge", "Ge", "Ge", "Ge", "Ge", "Ge", "Ge", "Ge", "Ge", "Ge", "Ge", "Ge", "Ge", "Ge", "Ge", "Ge", "Ge", "Ge", "Ge", "Ge", "Ge", "Ge", "Ge", "Ge", "Ge", "Ge", "Ge", "Ge", "Ge", "Ge", "Ge", "Ge", "Ge", "Ge", "Ge", "Ge", "Ge", "Ge", "Ge", "Ge", "Ge", "Ge", "Ge", "Ge", "Ge", "Ge", "Ge", "Ge", "Ge", "Ge", "Ge", "Ge", "Ge", "Ge", "Ge", "Ge", "Ge", "Ge", "Ge", "Ge", "Pt", "Pt", "Ge", "Ge", "Pt", "Ge", "Pt", "Pt", "Pt", "Pt", "Pt", "Ge", "Ge", "Ge", "Ge", "Ge", "Pt", "Pt", "Pt", "Pt", "Pt", "Pt", "Pt", "Pt", "Ge", "Pt", "Pt", "Pt", "Pt", "Pt", "Ge", "Ti", "Ti", "Ti", "Pt", "Pt", "Pt", "Pt", "Pt", "Pt", "Pt", "Pt", "Pt", "Pt", "Pt", "Pt", "Pt", "Pt", "Pt", "Pt", "Pt", "Pt", "Ti", "Ti", "Ti", "Pt", "Pt", "Pt", "Pt", "Pt", "Pt", "Pt", "Pt", "Pt", "Pt", "Pt", "Pt", "Pt", "Pt", "Pt", "Pt", "Pt", "Pt", "Pt", "Pt", "Pt", "Pt", "Pt", "Pt"], "cartesian_positions_angstrom": [[-0.86, -5.049, -15.767], [-4.953, -10.01, -15.757], [-4.851, -0.65, -15.682], [-2.208, -0.632, -15.77], [-3.542, -5.243, -15.776], [-6.306, -5.043, -15.603], [0.497, -9.787, -15.58], [-7.482, -0.598, -15.418], [-2.367, -9.909, -15.47], [-0.739, -11.703, -14.86], [-2.386, -7.25, -14.646], [1.649, -7.962, -14.221], [-2.382, -2.706, -14.372], [2.713, -12.48, -14.256], [-4.826, -3.233, -13.909], [-0.072, -3.259, -13.713], [0.324, -5.989, -13.497], [-3.424, -11.198, -13.515], [-4.896, -6.068, -13.543], [-6.463, -1.475, -13.339], [-0.788, -8.6, -13.403], [-2.294, -5.076, -13.339], [-3.419, -0.783, -13.221], [-3.991, -8.747, -13.436], [1.595, -10.219, -12.852], [-1.67, -13.004, -13.121], [-1.215, 0.029, -12.284], [-0.178, -11.597, -11.716], [-4.393, -4.653, -11.648], [1.782, -8.414, -11.144], [0.008, -4.47, -11.486], [-2.246, -8.669, -11.384], [-1.681, -2.271, -11.167], [-7.175, -0.346, -11.136], [-6.042, -2.994, -11.057], [-2.573, -11.118, -11.081], [-0.309, -7.104, -11.055], [-4.149, -7.119, -11.056], [-4.044, -1.47, -10.956], [-5.186, -11.189, -10.882], [-2.222, -5.024, -10.576], [1.231, -13.207, -10.517], [-1.992, -3.258, -8.796], [-7.945, -0.064, -8.786], [-4.055, 0.009, -8.463], [-6.043, -3.464, -8.652], [-2.079, -10.483, -8.712], [-0.06, -6.964, -8.646], [-4.03, -6.928, -8.636], [2.071, -10.34, -8.602], [-2.026, -5.717, -7.857], [-2.067, -12.734, -7.766], [0.022, -2.292, -7.77], [-6.057, -5.802, -7.815], [-0.056, -9.297, -7.83], [2.096, -12.735, -7.864], [-4.03, -2.342, -7.753], [-3.965, -9.223, -7.746], [0.0, -2.317, -5.325], [2.007, -12.744, -5.325], [0.0, -9.268, -5.325], [-4.013, -2.317, -5.325], [-2.007, -12.744, -5.325], [-4.013, -9.268, -5.325], [-6.02, -5.793, -5.325], [-2.007, -5.793, -5.325], [-6.02, -1.158, -4.506], [-4.013, -11.585, -4.506], [2.007, -8.11, -4.506], [-2.007, -1.158, -4.506], [0.0, -11.585, -4.506], [-2.007, -8.11, -4.506], [-4.013, -4.634, -4.506], [0.0, -4.634, -4.506], [-6.02, -1.158, -2.048], [-4.013, -11.585, -2.048], [2.007, -8.11, -2.048], [-2.007, -1.158, -2.048], [0.0, -11.585, -2.048], [-2.007, -8.11, -2.048], [-4.013, -4.634, -2.048], [0.0, -4.634, -2.048], [-4.013, 0.0, -1.229], [-2.007, -10.427, -1.229], [-4.013, -6.951, -1.229], [0.0, 0.0, -1.229], [2.007, -10.427, -1.229], [0.0, -6.951, -1.229], [-2.007, -3.476, -1.229], [-6.02, -3.476, -1.229], [-4.013, 0.0, 1.229], [-2.007, -10.427, 1.229], [-4.013, -6.951, 1.229], [0.0, 0.0, 1.229], [2.007, -10.427, 1.229], [0.0, -6.951, 1.229], [-2.007, -3.476, 1.229], [-6.02, -3.476, 1.229], [2.007, -12.744, 2.048], [0.0, -9.268, 2.048], [-2.007, -5.793, 2.048], [-2.007, -12.744, 2.048], [-4.013, -9.268, 2.048], [-6.02, -5.793, 2.048], [0.0, -2.317, 2.048], [-4.013, -2.317, 2.048], [2.007, -12.744, 4.506], [0.0, -9.268, 4.506], [-2.007, -5.793, 4.506], [-2.007, -12.744, 4.506], [-4.013, -9.268, 4.506], [-6.02, -5.793, 4.506], [0.0, -2.317, 4.506], [-4.013, -2.317, 4.506], [-4.013, -11.585, 5.325], [2.007, -8.11, 5.325], [0.0, -4.634, 5.325], [0.0, -11.585, 5.325], [-2.007, -8.11, 5.325], [-4.013, -4.634, 5.325], [-6.02, -1.158, 5.325], [-2.007, -1.158, 5.325], [-5.968, -1.069, 7.711], [-1.908, -1.022, 7.727], [-0.047, -11.592, 7.782], [1.922, -8.191, 7.808], [-3.901, -4.637, 7.812], [-2.055, -8.158, 7.816], [-4.024, -11.619, 7.854], [-0.06, -4.708, 7.82], [-6.01, -3.436, 8.326], [0.065, -13.903, 8.581], [-1.959, -3.274, 8.572], [1.949, -10.516, 8.704], [-0.069, -6.995, 8.728], [-7.926, -0.037, 8.766], [-2.038, -10.464, 8.733], [-4.105, -7.32, 8.947], [0.148, -3.553, 10.178], [-4.179, -5.228, 10.266], [-5.434, -2.839, 10.705], [-0.059, -8.87, 10.946], [-4.114, -0.498, 10.923], [-4.143, -8.895, 11.007], [-2.511, -3.026, 10.928], [-7.284, -0.849, 10.986], [-0.143, -6.266, 11.105], [1.866, -10.424, 11.16], [-2.059, -10.358, 11.196], [-0.225, -12.021, 11.427], [-1.602, -0.854, 11.597], [-2.506, -6.235, 11.77], [-5.869, -6.043, 11.908], [-4.262, -11.689, 12.36], [0.922, -3.948, 12.772], [-2.218, -12.943, 12.719], [1.547, -12.772, 12.936], [-3.923, -4.274, 12.876], [2.423, -8.28, 13.0], [-2.921, -8.252, 13.124], [-5.394, -1.82, 12.92], [-0.261, -8.281, 13.215], [-1.494, -3.582, 13.21], [-1.602, -1.194, 14.092], [-0.47, -5.742, 14.251], [-1.514, -10.504, 14.122], [-4.279, -10.344, 14.38], [-5.655, -5.794, 14.377], [-4.073, -1.024, 14.71], [1.094, -10.38, 14.354], [-7.143, -0.982, 14.475], [-2.995, -5.91, 14.589], [1.069, -7.941, 15.549], [-3.006, -3.337, 15.445], [-2.895, -12.548, 15.422], [-1.623, -7.881, 15.6], [-5.684, -3.193, 15.324], [2.462, -12.483, 15.492], [-0.197, -12.525, 15.322], [-4.285, -7.854, 15.602], [-0.295, -3.192, 15.487], [2.376, -10.055, 16.751], [-1.652, -5.385, 16.786], [-5.643, -0.768, 16.693], [-0.261, -10.09, 16.647], [-4.304, -5.358, 16.79], [-0.247, -0.772, 16.782], [1.032, -5.262, 16.787], [-2.894, -0.69, 16.823], [-2.943, -9.961, 16.808], [1.092, -12.125, 17.897], [-2.967, -7.449, 18.009], [-6.955, -2.844, 17.918], [-4.298, -12.101, 17.962], [-0.316, -7.468, 17.957], [-4.352, -2.846, 17.957], [-1.546, -12.125, 17.895], [-5.6, -7.471, 17.974], [-1.582, -2.818, 18.008], [1.053, -9.66, 19.102], [-2.96, -4.962, 19.226], [-6.951, -0.362, 19.16], [-1.651, -9.555, 19.155], [-5.646, -4.907, 19.237], [-1.603, -0.229, 19.24], [-4.252, -0.269, 19.149], [-4.288, -9.53, 19.236], [-0.264, -4.849, 19.217], [2.361, -11.644, 20.471], [-1.569, -7.13, 20.414], [-5.682, -2.51, 20.425], [-0.303, -11.738, 20.381], [-4.278, -7.15, 20.485], [-0.282, -2.388, 20.548], [1.101, -7.043, 20.35], [-2.977, -2.28, 20.523], [-2.976, -11.598, 20.473]]}, "structure_relaxed_in_r2scan": {"lattice_angstrom": [[-8.027, 0.0, 0.0], [4.013, -13.902, 0.0], [-2.098, 5.316, 37.225]], "species": ["Ti", "Ti", "Ti", "Pt", "Pt", "Pt", "Pt", "Pt", "Pt", "Ge", "Ge", "Ge", "Ge", "Pt", "Pt", "Pt", "Pt", "Ge", "Pt", "Ge", "Pt", "Pt", "Pt", "Pt", "Pt", "Pt", "Ge", "Ge", "Ge", "Ge", "Ge", "Ge", "Pt", "Pt", "Pt", "Pt", "Pt", "Pt", "Ge", "Ge", "Pt", "Pt", "Ge", "Ge", "Ge", "Ge", "Ge", "Ge", "Ge", "Ge", "Ge", "Ge", "Ge", "Ge", "Ge", "Ge", "Ge", "Ge", "Ge", "Ge", "Ge", "Ge", "Ge", "Ge", "Ge", "Ge", "Ge", "Ge", "Ge", "Ge", "Ge", "Ge", "Ge", "Ge", "Ge", "Ge", "Ge", "Ge", "Ge", "Ge", "Ge", "Ge", "Ge", "Ge", "Ge", "Ge", "Ge", "Ge", "Ge", "Ge", "Ge", "Ge", "Ge", "Ge", "Ge", "Ge", "Ge", "Ge", "Ge", "Ge", "Ge", "Ge", "Ge", "Ge", "Ge", "Ge", "Ge", "Ge", "Ge", "Ge", "Ge", "Ge", "Ge", "Ge", "Ge", "Ge", "Ge", "Ge", "Ge", "Ge", "Ge", "Ge", "Ge", "Ge", "Ge", "Ge", "Ge", "Ge", "Ge", "Ge", "Ge", "Ge", "Ge", "Ge", "Ge", "Ge", "Ge", "Ge", "Pt", "Pt", "Ge", "Ge", "Pt", "Ge", "Pt", "Pt", "Pt", "Pt", "Pt", "Ge", "Ge", "Ge", "Ge", "Ge", "Pt", "Pt", "Pt", "Pt", "Pt", "Pt", "Pt", "Pt", "Ge", "Pt", "Pt", "Pt", "Pt", "Pt", "Ge", "Ti", "Ti", "Ti", "Pt", "Pt", "Pt", "Pt", "Pt", "Pt", "Pt", "Pt", "Pt", "Pt", "Pt", "Pt", "Pt", "Pt", "Pt", "Pt", "Pt", "Pt", "Ti", "Ti", "Ti", "Pt", "Pt", "Pt", "Pt", "Pt", "Pt", "Pt", "Pt", "Pt", "Pt", "Pt", "Pt", "Pt", "Pt", "Pt", "Pt", "Pt", "Pt", "Pt", "Pt", "Pt", "Pt", "Pt", "Pt"], "cartesian_positions_angstrom": [[-0.848, -5.106, -15.77], [-4.952, -10.086, -15.716], [-4.829, -0.721, -15.694], [-2.169, -0.7, -15.711], [-3.529, -5.308, -15.745], [-6.287, -5.142, -15.612], [0.49, -9.828, -15.533], [-7.46, -0.664, -15.454], [-2.359, -9.989, -15.43], [-0.705, -11.792, -14.785], [-2.284, -7.293, -14.665], [1.73, -7.98, -14.269], [-2.317, -2.762, -14.286], [2.631, -12.477, -14.23], [-4.854, -3.24, -13.892], [0.024, -3.328, -13.749], [0.34, -6.085, -13.537], [-3.476, -11.243, -13.492], [-4.9, -6.053, -13.488], [-6.48, -1.436, -13.346], [-0.822, -8.708, -13.328], [-2.27, -5.125, -13.332], [-3.497, -0.83, -13.288], [-3.919, -8.746, -13.416], [1.638, -10.126, -12.843], [-1.661, -12.992, -12.966], [-1.416, 0.121, -12.166], [-0.181, -11.444, -11.738], [-4.359, -4.551, -11.631], [1.823, -8.215, -11.21], [0.052, -4.519, -11.522], [-2.241, -8.612, -11.3], [-1.813, -2.241, -11.308], [-7.296, -0.386, -11.178], [-6.076, -2.948, -11.085], [-2.582, -11.036, -11.078], [-0.312, -7.069, -11.038], [-4.082, -7.034, -11.015], [-4.115, -1.241, -10.924], [-5.153, -10.988, -10.834], [-2.181, -4.972, -10.551], [1.222, -12.876, -10.345], [-1.999, -3.204, -8.86], [-7.943, -0.082, -8.797], [-4.05, -0.014, -8.432], [-6.063, -3.459, -8.691], [-2.057, -10.484, -8.706], [-0.055, -6.978, -8.628], [-4.035, -6.96, -8.588], [2.06, -10.387, -8.531], [-2.032, -5.727, -7.875], [-2.063, -12.741, -7.78], [0.006, -2.302, -7.776], [-6.062, -5.791, -7.825], [-0.05, -9.301, -7.82], [2.142, -12.768, -7.796], [-4.045, -2.368, -7.77], [-3.955, -9.25, -7.735], [0.0, -2.317, -5.325], [2.007, -12.744, -5.325], [0.0, -9.268, -5.325], [-4.013, -2.317, -5.325], [-2.007, -12.744, -5.325], [-4.013, -9.268, -5.325], [-6.02, -5.793, -5.325], [-2.007, -5.793, -5.325], [-6.02, -1.158, -4.506], [-4.013, -11.585, -4.506], [2.007, -8.11, -4.506], [-2.007, -1.158, -4.506], [0.0, -11.585, -4.506], [-2.007, -8.11, -4.506], [-4.013, -4.634, -4.506], [0.0, -4.634, -4.506], [-6.02, -1.158, -2.048], [-4.013, -11.585, -2.048], [2.007, -8.11, -2.048], [-2.007, -1.158, -2.048], [0.0, -11.585, -2.048], [-2.007, -8.11, -2.048], [-4.013, -4.634, -2.048], [0.0, -4.634, -2.048], [-4.013, 0.0, -1.229], [-2.007, -10.427, -1.229], [-4.013, -6.951, -1.229], [0.0, 0.0, -1.229], [2.007, -10.427, -1.229], [0.0, -6.951, -1.229], [-2.007, -3.476, -1.229], [-6.02, -3.476, -1.229], [-4.013, 0.0, 1.229], [-2.007, -10.427, 1.229], [-4.013, -6.951, 1.229], [0.0, 0.0, 1.229], [2.007, -10.427, 1.229], [0.0, -6.951, 1.229], [-2.007, -3.476, 1.229], [-6.02, -3.476, 1.229], [2.007, -12.744, 2.048], [0.0, -9.268, 2.048], [-2.007, -5.793, 2.048], [-2.007, -12.744, 2.048], [-4.013, -9.268, 2.048], [-6.02, -5.793, 2.048], [0.0, -2.317, 2.048], [-4.013, -2.317, 2.048], [2.007, -12.744, 4.506], [0.0, -9.268, 4.506], [-2.007, -5.793, 4.506], [-2.007, -12.744, 4.506], [-4.013, -9.268, 4.506], [-6.02, -5.793, 4.506], [0.0, -2.317, 4.506], [-4.013, -2.317, 4.506], [-4.013, -11.585, 5.325], [2.007, -8.11, 5.325], [0.0, -4.634, 5.325], [0.0, -11.585, 5.325], [-2.007, -8.11, 5.325], [-4.013, -4.634, 5.325], [-6.02, -1.158, 5.325], [-2.007, -1.158, 5.325], [-5.95, -1.042, 7.728], [-1.916, -1.01, 7.725], [-0.031, -11.597, 7.786], [1.929, -8.178, 7.807], [-3.917, -4.592, 7.823], [-2.026, -8.149, 7.806], [-4.009, -11.602, 7.862], [-0.053, -4.672, 7.813], [-6.016, -3.413, 8.349], [0.081, -13.885, 8.621], [-1.936, -3.27, 8.566], [1.957, -10.495, 8.687], [-0.051, -6.952, 8.696], [-7.93, -0.022, 8.771], [-2.003, -10.444, 8.714], [-4.078, -7.34, 8.915], [0.259, -3.524, 10.245], [-4.111, -5.296, 10.257], [-5.186, -2.806, 10.677], [-0.009, -8.843, 11.01], [-4.073, -0.476, 10.988], [-4.117, -8.895, 10.985], [-2.403, -3.156, 10.936], [-7.363, -0.847, 10.984], [-0.114, -6.285, 11.069], [1.894, -10.437, 11.138], [-2.019, -10.329, 11.163], [-0.236, -11.991, 11.5], [-1.653, -0.888, 11.573], [-2.447, -6.237, 11.822], [-5.845, -6.057, 11.89], [-4.282, -11.702, 12.337], [0.923, -4.01, 12.816], [-2.294, -13.006, 12.69], [1.561, -12.739, 12.971], [-3.98, -4.275, 12.845], [2.421, -8.289, 12.98], [-2.941, -8.261, 13.144], [-5.474, -1.848, 12.881], [-0.286, -8.289, 13.281], [-1.499, -3.597, 13.257], [-1.639, -1.183, 14.063], [-0.496, -5.768, 14.258], [-1.519, -10.553, 14.043], [-4.282, -10.356, 14.369], [-5.667, -5.772, 14.384], [-4.136, -1.043, 14.681], [1.083, -10.37, 14.391], [-7.195, -0.936, 14.45], [-3.023, -5.904, 14.581], [1.065, -7.923, 15.573], [-3.04, -3.342, 15.398], [-2.898, -12.52, 15.404], [-1.648, -7.892, 15.612], [-5.711, -3.172, 15.331], [2.459, -12.479, 15.502], [-0.192, -12.529, 15.259], [-4.294, -7.846, 15.618], [-0.318, -3.162, 15.505], [2.348, -10.051, 16.768], [-1.678, -5.379, 16.782], [-5.672, -0.742, 16.68], [-0.291, -10.107, 16.632], [-4.323, -5.349, 16.795], [-0.277, -0.758, 16.765], [1.01, -5.254, 16.801], [-2.926, -0.673, 16.802], [-2.966, -9.962, 16.8], [1.053, -12.123, 17.899], [-2.983, -7.448, 18.029], [-6.973, -2.839, 17.918], [-4.328, -12.106, 17.959], [-0.34, -7.456, 17.976], [-4.387, -2.856, 17.937], [-1.578, -12.121, 17.906], [-5.614, -7.461, 17.998], [-1.614, -2.815, 17.986], [1.034, -9.663, 19.118], [-2.983, -4.974, 19.238], [-6.987, -0.372, 19.158], [-1.662, -9.563, 19.16], [-5.669, -4.934, 19.252], [-1.651, -0.234, 19.22], [-4.297, -0.279, 19.136], [-4.305, -9.552, 19.223], [-0.292, -4.852, 19.22], [2.338, -11.667, 20.483], [-1.586, -7.143, 20.441], [-5.697, -2.54, 20.421], [-0.332, -11.745, 20.384], [-4.287, -7.162, 20.498], [-0.315, -2.415, 20.494], [1.085, -7.072, 20.378], [-3.012, -2.312, 20.46], [-2.997, -11.629, 20.484]]}}, {"contact_face": "(110)", "contact_strains_percent": [3.3, -6.4], "area_angstrom2": 111.6, "formula": "Ge114Pt90Ti10", "electron_barrier_eV": 0.64, "hole_barrier_eV": 0.02, "interface_energy_J_per_m2": -0.27, "rough_electron_barriers_at_the_semiconductors_upper_and_lower_faces_from_the_field_in_its_middle_eV": [0.91, 0.37], "depth_of_the_deepest_atom_whose_bonding_differs_from_the_bulks_angstrom": 4.1, "k_mesh": [4, 2, 1], "largest_force_eV_per_angstrom": 0.075, "relaxation_settled": true, "thickest_mixed_layer_angstrom": 2.5, "contact_atoms": 100, "contact_atoms_over_3.6_angstrom_from_the_semiconductors": 56, "structure_from_the_learned_potential": {"lattice_angstrom": [[-8.027, 0.0, 0.0], [4.013, -13.902, 0.0], [2.606, 1.756, 36.528]], "species": ["Ti", "Ti", "Pt", "Ti", "Pt", "Pt", "Pt", "Ti", "Ti", "Pt", "Pt", "Pt", "Pt", "Pt", "Pt", "Pt", "Pt", "Pt", "Pt", "Pt", "Pt", "Pt", "Pt", "Pt", "Pt", "Pt", "Pt", "Pt", "Pt", "Pt", "Ge", "Ge", "Ge", "Ge", "Ge", "Ge", "Ge", "Ge", "Ge", "Ge", "Ge", "Ge", "Ge", "Ge", "Ge", "Ge", "Ge", "Ge", "Ge", "Ge", "Ge", "Ge", "Ge", "Ge", "Ge", "Ge", "Ge", "Ge", "Ge", "Ge", "Ge", "Ge", "Ge", "Ge", "Ge", "Ge", "Ge", "Ge", "Ge", "Ge", "Ge", "Ge", "Ge", "Ge", "Ge", "Ge", "Ge", "Ge", "Ge", "Ge", "Ge", "Ge", "Ge", "Ge", "Ge", "Ge", "Ge", "Ge", "Ge", "Ge", "Ge", "Ge", "Ge", "Ge", "Ge", "Ge", "Ge", "Ge", "Ge", "Ge", "Ge", "Ge", "Ge", "Ge", "Ge", "Ge", "Ge", "Ge", "Ge", "Ge", "Ge", "Ge", "Ge", "Ge", "Ge", "Ge", "Ge", "Ge", "Ge", "Ge", "Ge", "Ge", "Ge", "Ge", "Ge", "Ge", "Ge", "Ge", "Ge", "Ge", "Ge", "Ge", "Ge", "Ge", "Ge", "Ge", "Pt", "Pt", "Pt", "Pt", "Pt", "Pt", "Pt", "Pt", "Pt", "Pt", "Pt", "Ge", "Ge", "Ge", "Ge", "Ge", "Ge", "Ge", "Ge", "Pt", "Pt", "Pt", "Pt", "Pt", "Pt", "Pt", "Pt", "Pt", "Pt", "Pt", "Pt", "Pt", "Pt", "Ti", "Ti", "Ti", "Ti", "Ti", "Pt", "Pt", "Pt", "Pt", "Pt", "Pt", "Pt", "Pt", "Pt", "Pt", "Pt", "Pt", "Pt", "Pt", "Pt", "Pt", "Pt", "Pt", "Pt", "Pt", "Pt", "Pt", "Pt", "Pt", "Pt", "Pt", "Pt", "Pt", "Pt", "Pt", "Pt", "Pt", "Pt", "Pt", "Pt", "Pt", "Pt", "Pt", "Pt", "Pt"], "cartesian_positions_angstrom": [[-3.092, -1.687, -14.912], [-1.5, -12.825, -14.872], [-6.095, -4.533, -14.855], [-0.678, -4.464, -14.881], [-0.49, -1.69, -14.851], [-5.7, -1.69, -14.853], [-4.121, -12.731, -14.86], [1.715, -7.243, -14.81], [-3.884, -10.023, -14.804], [-3.678, -7.342, -14.783], [1.511, -9.928, -14.79], [1.118, -12.844, -14.788], [-3.299, -4.443, -14.8], [-0.909, -7.149, -14.74], [-1.249, -10.132, -14.732], [-4.33, -0.357, -12.923], [-1.882, -3.04, -12.938], [-7.233, -3.023, -12.784], [0.519, -5.782, -12.786], [2.665, -11.43, -12.797], [-2.692, -11.493, -12.788], [-4.839, -5.843, -12.788], [-5.1, -8.636, -12.728], [-7.0, -0.331, -12.825], [0.243, -8.648, -12.619], [-2.412, -8.644, -12.612], [-4.557, -3.094, -12.578], [-1.646, -0.266, -12.556], [-2.18, -5.851, -12.439], [0.015, -11.445, -12.403], [-0.67, -1.976, -11.05], [-6.144, -4.475, -11.131], [-4.043, -12.786, -11.128], [-3.84, -7.284, -11.103], [1.691, -9.999, -11.098], [-0.551, -7.027, -11.027], [-1.612, -10.264, -11.024], [-2.921, -4.045, -10.995], [0.695, -13.288, -10.981], [-5.62, -1.412, -11.03], [-6.061, -3.508, -8.773], [-0.02, -2.282, -7.88], [-3.988, -13.791, -8.762], [-3.952, 0.017, -8.645], [-2.071, -3.497, -8.691], [-4.043, -6.975, -8.643], [1.971, -10.379, -8.648], [-0.08, -6.938, -8.598], [-1.98, -10.409, -8.594], [-6.058, -5.784, -7.797], [-4.052, -2.338, -7.82], [-4.025, -9.269, -7.798], [-1.969, -12.738, -7.807], [2.045, -12.708, -7.774], [-2.069, -5.784, -7.762], [-0.008, -9.238, -7.754], [0.0, -2.317, -5.325], [2.007, -12.744, -5.325], [0.0, -9.268, -5.325], [-4.013, -2.317, -5.325], [-2.007, -12.744, -5.325], [-4.013, -9.268, -5.325], [-6.02, -5.793, -5.325], [-2.007, -5.793, -5.325], [-6.02, -1.158, -4.506], [-4.013, -11.585, -4.506], [2.007, -8.11, -4.506], [-2.007, -1.158, -4.506], [0.0, -11.585, -4.506], [-2.007, -8.11, -4.506], [-4.013, -4.634, -4.506], [0.0, -4.634, -4.506], [-6.02, -1.158, -2.048], [-4.013, -11.585, -2.048], [2.007, -8.11, -2.048], [-2.007, -1.158, -2.048], [0.0, -11.585, -2.048], [-2.007, -8.11, -2.048], [-4.013, -4.634, -2.048], [0.0, -4.634, -2.048], [-4.013, 0.0, -1.229], [-2.007, -10.427, -1.229], [-4.013, -6.951, -1.229], [0.0, 0.0, -1.229], [2.007, -10.427, -1.229], [0.0, -6.951, -1.229], [-2.007, -3.476, -1.229], [-6.02, -3.476, -1.229], [-4.013, 0.0, 1.229], [-2.007, -10.427, 1.229], [-4.013, -6.951, 1.229], [0.0, 0.0, 1.229], [2.007, -10.427, 1.229], [0.0, -6.951, 1.229], [-2.007, -3.476, 1.229], [-6.02, -3.476, 1.229], [2.007, -12.744, 2.048], [0.0, -9.268, 2.048], [-2.007, -5.793, 2.048], [-2.007, -12.744, 2.048], [-4.013, -9.268, 2.048], [-6.02, -5.793, 2.048], [0.0, -2.317, 2.048], [-4.013, -2.317, 2.048], [2.007, -12.744, 4.506], [0.0, -9.268, 4.506], [-2.007, -5.793, 4.506], [-2.007, -12.744, 4.506], [-4.013, -9.268, 4.506], [-6.02, -5.793, 4.506], [0.0, -2.317, 4.506], [-4.013, -2.317, 4.506], [-4.013, -11.585, 5.325], [2.007, -8.11, 5.325], [0.0, -4.634, 5.325], [0.0, -11.585, 5.325], [-2.007, -8.11, 5.325], [-4.013, -4.634, 5.325], [-6.02, -1.158, 5.325], [-2.007, -1.158, 5.325], [-2.043, -1.165, 7.747], [0.07, -11.657, 7.793], [-3.977, -11.538, 7.801], [-4.102, -4.652, 7.812], [-0.083, -4.598, 7.813], [2.023, -8.146, 7.803], [-1.947, -8.138, 7.828], [-6.081, -1.111, 7.818], [0.061, -6.886, 8.65], [-1.899, -10.481, 8.618], [-4.026, -0.084, 8.667], [-6.12, -3.405, 8.669], [-3.991, -6.985, 8.668], [-2.116, -3.448, 8.611], [3.893, -13.836, 8.669], [2.033, -10.449, 8.696], [-2.131, -7.773, 10.676], [-6.919, -0.788, 10.713], [0.089, -3.458, 11.03], [-5.016, -7.62, 10.828], [-5.272, -2.996, 10.918], [2.918, -12.904, 10.881], [0.458, -6.312, 11.015], [-3.789, -0.67, 11.013], [-2.661, -3.301, 10.968], [-1.478, -10.573, 11.018], [1.99, -10.31, 11.129], [-1.892, -5.502, 11.486], [0.165, -8.667, 11.513], [-1.315, -1.336, 11.592], [-5.246, -5.342, 11.486], [0.4, -12.23, 11.626], [-3.678, -9.564, 11.578], [-2.815, -12.55, 11.881], [-6.542, -2.986, 13.152], [-5.984, -0.544, 13.395], [-4.234, -11.136, 13.456], [-3.883, -2.682, 13.465], [1.438, -8.301, 13.572], [-1.003, -2.761, 13.639], [0.661, -13.836, 13.684], [1.617, -5.482, 13.648], [-3.949, -8.271, 13.644], [-1.281, -8.408, 13.588], [-1.019, -5.55, 13.708], [-3.705, -5.47, 13.444], [-1.554, -11.264, 13.678], [-0.626, 0.005, 13.649], [1.131, -11.097, 13.744], [-2.49, -6.901, 15.589], [-4.941, -4.096, 15.62], [-0.072, -9.654, 15.641], [-7.392, -1.36, 15.632], [2.312, -12.468, 15.674], [-2.69, -9.645, 15.626], [-5.097, -6.793, 15.613], [-0.293, -12.38, 15.745], [0.49, -3.997, 15.615], [-1.995, -1.274, 15.677], [0.151, -7.002, 15.631], [-2.377, -4.164, 15.578], [2.566, -9.739, 15.624], [-4.783, -1.398, 15.647], [-3.085, -12.602, 15.551], [-1.3, -8.263, 17.576], [-3.712, -5.494, 17.555], [1.146, -11.021, 17.613], [-6.128, -2.723, 17.583], [3.54, -13.857, 17.569], [-3.964, -8.247, 17.629], [1.639, -5.485, 17.639], [-1.537, -11.005, 17.666], [-0.77, -2.722, 17.642], [0.873, -13.802, 17.7], [-1.045, -5.527, 17.619], [-3.456, -2.74, 17.632], [1.384, -8.283, 17.666], [-1.824, -13.836, 17.647], [-4.213, -11.089, 17.616], [0.453, -4.105, 19.695], [-1.945, -1.341, 19.682], [-5.171, -6.86, 19.717], [-0.344, -12.409, 19.694], [-2.763, -9.613, 19.682], [2.593, -9.666, 19.699], [0.182, -6.898, 19.725], [-3.038, -12.431, 19.674], [-2.228, -4.15, 19.684], [-4.644, -1.346, 19.678], [-2.496, -6.877, 19.779], [-4.902, -4.126, 19.759], [-0.082, -9.627, 19.783], [-7.309, -1.328, 19.756], [2.328, -12.437, 19.76]]}, "structure_relaxed_in_r2scan": {"lattice_angstrom": [[-8.027, 0.0, 0.0], [4.013, -13.902, 0.0], [2.6, 1.758, 36.528]], "species": ["Ti", "Ti", "Pt", "Ti", "Pt", "Pt", "Pt", "Ti", "Ti", "Pt", "Pt", "Pt", "Pt", "Pt", "Pt", "Pt", "Pt", "Pt", "Pt", "Pt", "Pt", "Pt", "Pt", "Pt", "Pt", "Pt", "Pt", "Pt", "Pt", "Pt", "Ge", "Ge", "Ge", "Ge", "Ge", "Ge", "Ge", "Ge", "Ge", "Ge", "Ge", "Ge", "Ge", "Ge", "Ge", "Ge", "Ge", "Ge", "Ge", "Ge", "Ge", "Ge", "Ge", "Ge", "Ge", "Ge", "Ge", "Ge", "Ge", "Ge", "Ge", "Ge", "Ge", "Ge", "Ge", "Ge", "Ge", "Ge", "Ge", "Ge", "Ge", "Ge", "Ge", "Ge", "Ge", "Ge", "Ge", "Ge", "Ge", "Ge", "Ge", "Ge", "Ge", "Ge", "Ge", "Ge", "Ge", "Ge", "Ge", "Ge", "Ge", "Ge", "Ge", "Ge", "Ge", "Ge", "Ge", "Ge", "Ge", "Ge", "Ge", "Ge", "Ge", "Ge", "Ge", "Ge", "Ge", "Ge", "Ge", "Ge", "Ge", "Ge", "Ge", "Ge", "Ge", "Ge", "Ge", "Ge", "Ge", "Ge", "Ge", "Ge", "Ge", "Ge", "Ge", "Ge", "Ge", "Ge", "Ge", "Ge", "Ge", "Ge", "Ge", "Ge", "Ge", "Ge", "Pt", "Pt", "Pt", "Pt", "Pt", "Pt", "Pt", "Pt", "Pt", "Pt", "Pt", "Ge", "Ge", "Ge", "Ge", "Ge", "Ge", "Ge", "Ge", "Pt", "Pt", "Pt", "Pt", "Pt", "Pt", "Pt", "Pt", "Pt", "Pt", "Pt", "Pt", "Pt", "Pt", "Ti", "Ti", "Ti", "Ti", "Ti", "Pt", "Pt", "Pt", "Pt", "Pt", "Pt", "Pt", "Pt", "Pt", "Pt", "Pt", "Pt", "Pt", "Pt", "Pt", "Pt", "Pt", "Pt", "Pt", "Pt", "Pt", "Pt", "Pt", "Pt", "Pt", "Pt", "Pt", "Pt", "Pt", "Pt", "Pt", "Pt", "Pt", "Pt", "Pt", "Pt", "Pt", "Pt", "Pt", "Pt"], "cartesian_positions_angstrom": [[-3.092, -1.694, -14.925], [-1.498, -12.813, -14.882], [-6.081, -4.555, -14.846], [-0.673, -4.476, -14.892], [-0.489, -1.68, -14.86], [-5.697, -1.702, -14.858], [-4.123, -12.727, -14.85], [1.721, -7.251, -14.812], [-3.894, -10.02, -14.796], [-3.673, -7.34, -14.753], [1.5, -9.925, -14.761], [1.118, -12.835, -14.783], [-3.298, -4.462, -14.785], [-0.898, -7.166, -14.714], [-1.257, -10.127, -14.711], [-4.332, -0.359, -12.96], [-1.859, -3.043, -12.977], [-7.218, -3.032, -12.826], [0.538, -5.779, -12.803], [2.652, -11.434, -12.787], [-2.7, -11.506, -12.801], [-4.818, -5.838, -12.77], [-5.111, -8.635, -12.735], [-6.997, -0.332, -12.849], [0.228, -8.661, -12.567], [-2.432, -8.66, -12.615], [-4.523, -3.087, -12.545], [-1.661, -0.275, -12.566], [-2.15, -5.859, -12.396], [-0.005, -11.466, -12.389], [-0.617, -1.963, -11.088], [-6.135, -4.456, -11.138], [-4.054, -12.812, -11.134], [-3.832, -7.288, -11.088], [1.688, -10.012, -11.079], [-0.503, -6.997, -10.999], [-1.616, -10.269, -11.017], [-2.857, -4.017, -10.993], [0.684, -13.312, -10.985], [-5.632, -1.406, -11.048], [-6.092, -3.521, -8.745], [-0.047, -2.282, -7.864], [-3.99, -13.797, -8.742], [-3.963, 0.018, -8.629], [-2.1, -3.485, -8.643], [-4.039, -6.985, -8.634], [1.974, -10.366, -8.632], [-0.081, -6.93, -8.572], [-1.977, -10.408, -8.588], [-6.05, -5.793, -7.794], [-4.084, -2.33, -7.819], [-4.018, -9.272, -7.791], [-1.973, -12.736, -7.803], [2.036, -12.704, -7.777], [-2.073, -5.78, -7.761], [-0.008, -9.233, -7.752], [0.0, -2.317, -5.325], [2.007, -12.744, -5.325], [0.0, -9.268, -5.325], [-4.013, -2.317, -5.325], [-2.007, -12.744, -5.325], [-4.013, -9.268, -5.325], [-6.02, -5.793, -5.325], [-2.007, -5.793, -5.325], [-6.02, -1.158, -4.506], [-4.013, -11.585, -4.506], [2.007, -8.11, -4.506], [-2.007, -1.158, -4.506], [0.0, -11.585, -4.506], [-2.007, -8.11, -4.506], [-4.013, -4.634, -4.506], [0.0, -4.634, -4.506], [-6.02, -1.158, -2.048], [-4.013, -11.585, -2.048], [2.007, -8.11, -2.048], [-2.007, -1.158, -2.048], [0.0, -11.585, -2.048], [-2.007, -8.11, -2.048], [-4.013, -4.634, -2.048], [0.0, -4.634, -2.048], [-4.013, 0.0, -1.229], [-2.007, -10.427, -1.229], [-4.013, -6.951, -1.229], [0.0, 0.0, -1.229], [2.007, -10.427, -1.229], [0.0, -6.951, -1.229], [-2.007, -3.476, -1.229], [-6.02, -3.476, -1.229], [-4.013, 0.0, 1.229], [-2.007, -10.427, 1.229], [-4.013, -6.951, 1.229], [0.0, 0.0, 1.229], [2.007, -10.427, 1.229], [0.0, -6.951, 1.229], [-2.007, -3.476, 1.229], [-6.02, -3.476, 1.229], [2.007, -12.744, 2.048], [0.0, -9.268, 2.048], [-2.007, -5.793, 2.048], [-2.007, -12.744, 2.048], [-4.013, -9.268, 2.048], [-6.02, -5.793, 2.048], [0.0, -2.317, 2.048], [-4.013, -2.317, 2.048], [2.007, -12.744, 4.506], [0.0, -9.268, 4.506], [-2.007, -5.793, 4.506], [-2.007, -12.744, 4.506], [-4.013, -9.268, 4.506], [-6.02, -5.793, 4.506], [0.0, -2.317, 4.506], [-4.013, -2.317, 4.506], [-4.013, -11.585, 5.325], [2.007, -8.11, 5.325], [0.0, -4.634, 5.325], [0.0, -11.585, 5.325], [-2.007, -8.11, 5.325], [-4.013, -4.634, 5.325], [-6.02, -1.158, 5.325], [-2.007, -1.158, 5.325], [-2.028, -1.182, 7.756], [0.079, -11.669, 7.803], [-3.986, -11.524, 7.8], [-4.089, -4.658, 7.809], [-0.069, -4.597, 7.811], [2.025, -8.144, 7.794], [-1.934, -8.144, 7.815], [-6.074, -1.12, 7.836], [0.071, -6.893, 8.618], [-1.9, -10.482, 8.61], [-4.011, -0.093, 8.679], [-6.102, -3.425, 8.663], [-3.972, -6.994, 8.646], [-2.099, -3.471, 8.62], [3.891, -13.824, 8.662], [2.025, -10.43, 8.708], [-2.167, -7.757, 10.658], [-6.868, -0.8, 10.67], [0.119, -3.466, 11.069], [-5.073, -7.647, 10.76], [-5.245, -3.007, 10.918], [2.885, -12.935, 10.836], [0.399, -6.345, 11.002], [-3.845, -0.648, 11.051], [-2.629, -3.276, 10.982], [-1.534, -10.584, 11.01], [1.994, -10.329, 11.168], [-1.931, -5.496, 11.476], [0.142, -8.693, 11.496], [-1.291, -1.319, 11.601], [-5.298, -5.372, 11.448], [0.346, -12.207, 11.635], [-3.689, -9.528, 11.564], [-2.892, -12.578, 11.892], [-6.512, -2.992, 13.171], [-5.962, -0.55, 13.368], [-4.22, -11.09, 13.48], [-3.87, -2.699, 13.436], [1.443, -8.292, 13.557], [-0.964, -2.768, 13.632], [0.697, -13.853, 13.683], [1.611, -5.488, 13.651], [-3.937, -8.237, 13.641], [-1.266, -8.402, 13.586], [-1.024, -5.533, 13.703], [-3.712, -5.464, 13.408], [-1.547, -11.229, 13.689], [-0.579, 0.033, 13.667], [1.138, -11.119, 13.748], [-2.478, -6.879, 15.588], [-4.924, -4.098, 15.624], [-0.078, -9.658, 15.639], [-7.356, -1.324, 15.643], [2.312, -12.46, 15.692], [-2.702, -9.619, 15.626], [-5.082, -6.79, 15.6], [-0.301, -12.402, 15.738], [0.494, -3.995, 15.63], [-1.968, -1.28, 15.672], [0.164, -6.99, 15.614], [-2.382, -4.146, 15.559], [2.555, -9.725, 15.617], [-4.763, -1.406, 15.612], [-3.087, -12.563, 15.574], [-1.299, -8.243, 17.572], [-3.696, -5.488, 17.542], [1.139, -11.011, 17.617], [-6.104, -2.713, 17.572], [3.556, -13.844, 17.572], [-3.967, -8.248, 17.632], [1.652, -5.486, 17.647], [-1.544, -10.995, 17.664], [-0.749, -2.724, 17.654], [0.886, -13.813, 17.7], [-1.032, -5.512, 17.609], [-3.439, -2.728, 17.635], [1.378, -8.27, 17.67], [-1.816, -13.829, 17.643], [-4.224, -11.058, 17.631], [0.457, -4.119, 19.702], [-1.94, -1.355, 19.677], [-5.17, -6.864, 19.712], [-0.349, -12.409, 19.679], [-2.772, -9.605, 19.687], [2.584, -9.645, 19.703], [0.183, -6.882, 19.727], [-3.042, -12.416, 19.667], [-2.221, -4.158, 19.681], [-4.64, -1.345, 19.672], [-2.495, -6.878, 19.785], [-4.901, -4.139, 19.754], [-0.092, -9.609, 19.79], [-7.307, -1.342, 19.755], [2.325, -12.426, 19.764]]}}], "notes_on_the_results": {"notes": ["at hole barriers under 0.02 eV the Fermi level is inside r²SCAN's own valence band, whose holes may hold the barrier up", "in all of its cells the two crystals have mixed, so the interface isn't abrupt: the barrier there is that of the mixed layer found, and not of the contact's own crystal and face, and the interface energy includes the heat of that reaction, as far as this thin cell and short search let it go", "the search could add or remove atoms at the chemical potentials given, as if from a reservoir, and the interface energy includes what that gained; had the two crystals been their only source, with pure elements left over, the same cells would give 0.02 J/m², or less if those elements reacted in turn"]}, "run_times": ["structure search with the learned potential PET-MAD, 3 runs (214 to 219 atoms): 1,247 to 1,304 s each on 16 vCPUs (AMD EPYC).", "r²SCAN relaxation in our DFT code, 3 runs (214 to 219 atoms): 345 to 694 s each on 60 vCPUs (Intel Xeon).", "r²SCAN single point in our DFT code (219 atoms): 530 s on 60 vCPUs (AMD EPYC).", "r²SCAN single point in our DFT code, 2 runs (214 to 217 atoms): 196 to 283 s each on 60 vCPUs (AMD EPYC)."]}